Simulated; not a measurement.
{"formula": "Sc2RuAg", "space_group": "P4/mmm", "property": "orbital make-up of the electronic states", "method": {"name": "r²SCAN, with Löwdin's projections of the states", "program": "our DFT code", "known_error": "In our tests on 61 crystals, our DFT code and VASP agreed within 0.05 eV on a centre and 1 point on a share nine times in ten, but another choice of orbitals often changes a share by 10 to 60% of itself, and typically moves a centre by 0.1 eV, or by 0.3 for an early metal's d and 0.7 for a metal's p."}, "notes": ["Our DFT code projects the states on free atoms' orbitals, made orthogonal by Löwdin's method, and our own script averages over energy, so counts and shares are approximate.", "A shell's centre is the mean energy of the middle 80% of its filled states, over all its element's atoms, and its marks are the means around their 10% and 90% points. Its count includes its share of the bonds, so a formally empty shell has one too.", "Energies are from the Fermi level, and states are counted down to −12 eV, or −17 for Sc 3d. A shell may have gaps between its marks, so its centre is a mean and needn't be a level. Weight in a distant band can pull a mark far out, and the centre too.", "Densities of states are of both spins, and are converged to about 5%, except beside narrow peaks and in dips. Those at the Fermi level are averaged over about 0.1 eV, so beside a steep edge they take in its tail.", "The d shell of Sc is wide enough to take in part of the neighbours' states, so its weight in the filled states and at the Fermi level can be too high."], "caution": "Some of these results are doubtful; see the notes after them.", "values": {"filled_shells": {"Sc 3d": {"electrons_per_atom": 1.8, "centre_eV": -2.04, "lower_mark_eV": -4.4, "upper_mark_eV": -0.4}, "Ru 4d": {"electrons_per_atom": 7.5, "centre_eV": -2.24, "lower_mark_eV": -3.4, "upper_mark_eV": -1.3}, "Ag 4d": {"electrons_per_atom": 9.8, "centre_eV": -5.42, "lower_mark_eV": -5.9, "upper_mark_eV": -4.7}}, "states_at_the_fermi_level_per_eV_per_atom": 0.49, "mean_states_per_eV_per_atom_in_ranges_from_the_fermi_level": {"−1.5 to 0 eV": 0.57, "−0.3 to 0 eV": 0.45, "0 to 0.3 eV": 0.59, "0 to 1.5 eV": 0.7}, "shares_at_the_fermi_level_percent": {"Sc 3d": 47, "Ru 4d": 11, "Ag 4d": 2, "the rest": 40}, "states_at_the_fermi_level_per_eV_per_atom_of_its_element": {"Sc 3d": 0.46, "Ru 4d": 0.22, "Ag 4d": 0.048}}, "structure": {"cell": {"a": 3.241, "c": 6.916}, "sites": [["Sc", "2g", 0, 0, 0.2217], ["Ru", "1c", 0.5, 0.5, 0], ["Ag", "1d", 0.5, 0.5, 0.5]], "relaxed_in": "r²SCAN", "starting_structure": "a calculated one from the Open Quantum Materials Database"}, "ground_state": {"method": "r²SCAN", "program": "our DFT code", "energy_above_hull_meV_per_atom": 0, "magnetic_order": "none"}, "notes_on_the_results": {"notes": ["Within 1.5 eV of the Fermi level the density of states, per eV and atom and averaged over about 0.1 eV, is highest (1.16) at the lower end of that range. Within 1.5 eV of the Fermi level it is lowest (0.39) at −0.40 eV.", "The rest of the states lies in shells that aren't named, such as most elements' outer s, or in no orbital, as between the atoms. At the Fermi level it is so large that the named shells are a poor description. Most metals' empty p shells aren't projected on, so their neighbours' counts and shares take in part of that weight."]}, "run_times": {"this_property": ["Our DFT code, r²SCAN single point with density of states (4 atoms, 605 k-points, 4,000-point k-mesh for the density of states): 19 s on 4 vCPUs (AMD EPYC)."]}}